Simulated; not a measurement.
{"formula": "Bi2O2(SeO4)", "space_group": "Ccce", "property": "point defect", "of": {"defect": "C on O's site", "site": ["O", "16i", 0.1569, 0.1803, 0.4063]}, "method": {"name": "DD-RSH-CAM supercell at one k-point, with the atoms held where r²SCAN left them after a search in PBEsol, and corrected for its size", "program": "VASP 6.6.1, with our DFT code for the band gap and the permittivities, and pydefect 0.10.1 for the correction", "known_error": "Four deep acceptors' levels were 0.4 to 1.2 eV deeper than measured."}, "notes": ["Only the nearest neighbours are listed, so longer bonds may be left out.", "In our tests on nine oxides of Zn, Cd or main-group metals, DD-RSH-CAM's gap was always wider than the measured one, by 0.7 eV on average. So this gap may be too wide, and levels may lie nearer one edge or both than is given.", "The remaining notes are on the crystal's structure and ground state.", "With spin–orbit coupling a gap in r²SCAN is usually too narrow, so it needn't be nearer the real one than the gap without."], "caution": "Some of these results are doubtful; see the notes after them.", "structure": {"origin_choice": 2, "cell": {"a": 5.727, "b": 15.221, "c": 5.746}, "sites": [["Bi", "8f", 0, 0.5788, 0.25], ["Se", "4a", 0, 0.25, 0.25], ["O", "8h", 0.25, 0, 0.0116], ["O", "16i", 0.1569, 0.1803, 0.4063]], "relaxed_in": "r²SCAN", "starting_structure": "a guess, made by putting other elements into another crystal's structure, and relaxing or resizing it with learned potentials"}, "values": {"host_band_gap_eV": 4.33, "stable_charges": null, "transition_levels": [{"charges": "+2/+1", "above_valence_band_eV": 2.36, "below_conduction_band_eV": 1.97}, {"charges": "+1/0", "above_valence_band_eV": 2.71, "below_conduction_band_eV": 1.62}, {"charges": "0/-2", "above_valence_band_eV": null, "below_conduction_band_eV": null}]}, "ground_state": {"method": "r²SCAN", "program": "our DFT code", "energy_above_hull_meV_per_atom": 9, "magnetic_order": "none"}, "notes_on_the_results": {"notes": ["Charges from +2 to −2 were calculated, in a supercell of 72 atoms whose images lie 10.0 Å apart. There, at one mean-value k-point, away from Γ, VASP relaxed 18 defect structures with PBEsol, and then, with r²SCAN, the best at each charge that the defect held. A relaxation stops, often at its first step in the second functional, once it is predicted to gain under 4 meV more in the first or 8 meV in the second, and that gain is counted. One that runs out of steps may have up to 50 meV left. The size correction (after Kumagai and Oba) uses a static permittivity of 23 to 63 by axis. Of two sites it is on the one that is lowest at a charge of −2, by 0.54 eV in PBEsol. Its other charges were started only there, and on another site its levels may differ.", "VASP then ran DD-RSH-CAM on five of the defect's structures and on the perfect cell, with the atoms held. Those are the states that were stable in r²SCAN or might become so, and the hybrid hasn't tested any other charge. The valence-band top is the perfect cell's highest level, moved by r²SCAN's step from its k-point to the true top, and the gap of 4.3 eV is DD-RSH-CAM's by our DFT code. These values leave out spin–orbit coupling, which narrows the ground state's gap by 0.48 eV. DD-RSH-CAM's share of exact exchange falls from 100% at short range to 20% at long range, which is the inverse of the crystal's electronic permittivity, and is half way between at 0.4 Å.", "The study in r²SCAN has these doubts. At a charge of −2, but for the move of the conduction-band bottom to HSE06's, electrons are bound hardly more deeply than in the perfect crystal, if at all, and may lie on the host. So that charge isn't counted. Whether a charge more negative than 0 is stable isn't known, since that turns on an energy that this method can't give. The hybrid ran only on its structures, so a level beside a charge of −2 isn't settled here either.", "As the Fermi level rises through the gap, the defect's charge seems to go from +2 to +1, then 0, then −2. (+2/+1) lies 2.36 eV above the valence-band top and 1.97 eV below the conduction-band bottom. (+1/0) lies 2.71 eV above the valence-band top and 1.62 eV below the conduction-band bottom. (0/−2) isn't settled, and came out 3.38 eV above the valence-band top and 0.95 eV below the conduction-band bottom. It takes more than one electron at once (negative U), and there the charge −1 lies 0.19 eV higher.", "Counting from the valence-band top, the study from r²SCAN's energies, in HSE06's gap of 3.5 eV, has (+2/+1) at 1.64 eV; (+1/0) at 2.06 eV; (0/−2) at 2.93 eV. That puts (+2/+1) 1.89 eV, (+1/0) 1.47 eV and (0/−2) 0.60 eV below HSE06's conduction-band bottom. Not all of that study's levels are settled.", "At a charge of −2, it has 1 O at 1.38 Å, where O had 1 Se at 1.65 Å (of which 1 Se is now 2.00 Å away), and lies 0.6 Å off the site, and one O atom has moved 1.6 Å off its site. At a charge of 0, it has 1 O at 1.21 Å, where O had 1 Se at 1.65 Å (of which 1 Se is now 2.15 Å away), and lies 0.5 Å off the site, and one O atom has moved 1.6 Å off its site. At a charge of +1, with one unpaired electron and 46% of the atoms' spin on one Se, it has 1 O at 1.17 Å, where O had 1 Se at 1.65 Å (of which 1 Se is now 2.34 Å away), and lies 0.6 Å off the site, and one O atom has moved 1.6 Å off its site. At a charge of +2, it has 1 O at 1.14 Å, where O had 1 Se at 1.65 Å (of which 1 Se is now 2.59 Å away), and lies 1.5 Å off the site, and one Se atom has moved 0.8 Å off its site.", "At a charge of +1, DD-RSH-CAM leaves a force of 1.8 eV/Å, net of any in the perfect cell, on an atom, so that state might gain up to some tenths of an eV by relaxing.", "The remaining notes are on the crystal's structure and ground state.", "Without spin–orbit coupling, a wide gap in r²SCAN of an oxide of Bi is typically within about 10% of the measured edge of absorption."]}, "run_times": {"this_property": ["Our DFT code, r²SCAN DFPT permittivity and Born charges with their ground state (18 atoms, 75 k-points, further k-points of its own for the field's response): 27 s on 16 vCPUs (AMD EPYC).", "Our DFT code, RPA@r²SCAN dielectric matrix at one q-point with its ground state (18 atoms, 4 k-points, 1,045 empty bands, 150 eV screening cutoff): 29 s on 16 vCPUs (AMD EPYC).", "Our DFT code, DD-RSH-CAM single point (18 atoms, 36 k-points): 52 s on 16 vCPUs (AMD EPYC).", "Our DFT code, DD-RSH-CAM's screened stand-in single point with band energies (18 atoms, 36 k-points, bands at 3 k-points): 80 s on 16 vCPUs (AMD EPYC).", "Our DFT code, r²SCAN single point, 2 runs (18 atoms): 10 s (36 k-points) and 22 s (160 k-points) on 4 vCPUs (AMD EPYC).", "Our DFT code, HSE06 single point with band energies (18 atoms, 36 k-points, bands at 3 k-points): 70 s on 16 vCPUs (AMD EPYC).", "Our DFT code, r²SCAN single point with band energies (18 atoms, 72 k-points, bands at 4 k-points): 17 s on 4 vCPUs (AMD EPYC).", "Our DFT code, r²SCAN DFPT Γ-point phonons, permittivity and Born charges with their ground state (18 atoms, 75 k-points, further k-points of its own for the field's response): 56 s on 16 vCPUs (AMD EPYC).", "pydefect, finite-size charge corrections, 23 runs: 2 to 3 s each on 4 vCPUs, summing to 47 s.", "Its runs, timed or not, include those on the perfect crystal, and the semilocal search for the defect's structures."]}}